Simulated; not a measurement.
{"formula": "Rb2NaIrH6", "space_group": "Fm-3m", "property": "effective masses", "method": {"name": "r²SCAN without spin–orbit coupling or phonons, as the bare bands' conductivity masses, averaged over each edge's carriers at 300 K", "program": "The DFT code and BoltzTraP2 26.3.1"}, "notes": ["The distance to the next band is the least at one k-point, among the states within 0.1 eV of the edge.", "Spin–orbit coupling on its heavy atoms can change the masses markedly.", "Spin–orbit coupling splits a degenerate valence top, and in our tests on nine cubic crystals made the holes' density-of-states mass 1.8 times lighter.", "The remaining notes are on the crystal's structure and ground state.", "The gap in r²SCAN is typically 20 to 30% too narrow, by our tests.", "With spin–orbit coupling a gap in r²SCAN is usually too narrow, so it needn't be nearer the real one than the gap without."], "caution": "Some of these results are doubtful; see the notes after them.", "structure": {"cell": {"a": 8.301}, "sites": [["Rb", "8c", 0.25, 0.25, 0.25], ["Na", "4a", 0, 0, 0], ["Ir", "4b", 0.5, 0.5, 0.5], ["H", "24e", 0.2964, 0, 0]], "relaxed_in": "r²SCAN", "starting_structure": "a calculated one from the Alexandria database"}, "values": {"electron_mass_mₑ": 0.56, "electron_density_of_states_mass_mₑ": 1.2, "effective_density_of_conduction_states_at_300_K_per_cm3": 3.1e+19, "conduction_bottom_at": "X", "distance_to_the_next_conduction_band_eV": 2.89, "hole_mass_mₑ": 49, "hole_density_of_states_mass_mₑ": 48, "effective_density_of_valence_states_at_300_K_per_cm3": 8.4e+21, "valence_top_at": "Γ", "distance_to_the_next_valence_band_eV": 0.0}, "ground_state": {"method": "r²SCAN", "program": "dft", "energy_above_hull_meV_per_atom": 26, "magnetic_order": "none"}, "notes_on_the_results": {"notes": ["Three bands meet at the valence top, to within 5 meV."], "on_the_method": {"known_error": "We have no test on bands as narrow as its holes', whose masses depend strongly on the functional, and whose real carriers often hop as small polarons."}}, "run_times": {"this_property": ["r²SCAN single point with band energies, 4 runs (10 atoms, 4×4×4 k-mesh): from 9 s (bands at 20 k-points) to 15 s (bands at 101 k-points) on 4 vCPUs (Intel Xeon), summing to 45 s.", "r²SCAN single point with band energies, 2 runs (10 atoms, 4×4×4 k-mesh, bands at 320 k-points): 9 to 12 s each on 16 vCPUs (Intel Xeon).", "BoltzTraP2, band interpolation and Boltzmann transport (10 atoms, 4 bands, 178 irreducible k-points): 10 s on 4 vCPUs (Intel Xeon).", "Together these used 9.3 vCPU-minutes."]}}